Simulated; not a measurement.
{"formula": "Na2CuNiF7", "space_group": "Imma", "property": "effective masses", "method": {"name": "r²SCAN+U without spin–orbit coupling or phonons, as the bare bands' conductivity masses, averaged over each edge's carriers at 300 K", "program": "The DFT code and BoltzTraP2 26.3.1", "known_error": "We have no test on magnets, whose masses depend strongly on the functional and the U."}, "notes": ["A carrier's mass is the harmonic mean over directions.", "The distance to the next band is the least at one k-point, among the states within 0.1 eV of the edge.", "A density-of-states mass is that of one band with both spins which would hold as many carriers.", "The moments are held in their order, which a real crystal may have lost at 300 K. Another order, even of nearly the same energy, can halve or double a heavy mass.", "These masses can depend strongly on the U, and with the same U two codes differed by a quarter in one of our tests. Real carriers in such a crystal may hop as small polarons, which are left out.", "Coordinates of k are in the reciprocal axes of the conventional cell.", "The remaining notes are on the crystal's structure and ground state.", "r²SCAN+U can choose the wrong magnetic order, or give one to a crystal that really has none."], "caution": "Some of these results are doubtful; see the notes after them.", "values": {"electron_mass_mₑ": 2.4, "electron_masses_by_direction_mₑ": {"along a": 1.5, "along b": 1.8, "along c": 23}, "electron_density_of_states_mass_mₑ": 3.5, "effective_density_of_conduction_states_at_300_K_per_cm3": 1.6e+20, "conduction_bottom_at": "near k = (0.59, 0, 0)", "distance_to_the_next_conduction_band_of_its_spin_eV": 0.04, "distance_to_the_conduction_bottom_of_the_other_spin_eV": 3.95, "hole_mass_mₑ": 1.8, "hole_masses_by_direction_mₑ": {"along a": 0.93, "along b": 2.7, "along c": 4.2}, "hole_density_of_states_mass_mₑ": 1.1, "effective_density_of_valence_states_at_300_K_per_cm3": 2.9e+19, "valence_top_at": "zone-boundary point k = (0, 1, 0)", "distance_to_the_next_valence_band_of_its_spin_eV": 0.29, "distance_to_the_valence_top_of_the_other_spin_eV": 0.33}, "structure": {"cell": {"a": 7.107, "b": 10.141, "c": 7.346}, "sites": [["Na", "4a", 0, 0, 0], ["Na", "4c", 0.25, 0.25, 0.25], ["Cu", "4b", 0, 0, 0.5], ["Ni", "4d", 0.25, 0.25, 0.75], ["F", "4e", 0, 0.25, 0.8606], ["F", "8h", 0, 0.0911, 0.2722], ["F", "16j", 0.1974, 0.1155, 0.5654]], "relaxed_in": "r²SCAN+U (U = 2.4 eV on Ni)", "starting_structure": "a guess, made by putting other elements into another crystal's structure, and relaxing or resizing it with learned potentials"}, "ground_state": {"method": "r²SCAN+U", "program": "dft", "energy_above_hull_meV_per_atom": 0, "magnetic_order": "ferrimagnetic"}, "notes_on_the_results": {"notes": ["The gap of these bands, 0.81 eV, is well under HSE06's, 1.85, but HSE06 can overstate the gaps of such compounds, so either may be the nearer.", "The remaining notes are on the crystal's structure and ground state.", "The crystal has moments on Cu, which has no U, and in our tests on such compounds the gap in r²SCAN+U was typically a third of HSE06's."]}, "run_times": {"this_property": ["r²SCAN+U single point with band energies, 6 runs (22 atoms, 144 k-points, spin-polarised): from 20 s (bands at 1 k-point) to 88 s (bands at 320 k-points) on 16 vCPUs (Intel Xeon), summing to 5.6 min.", "BoltzTraP2, band interpolation and Boltzmann transport (22 atoms, 7 bands, 502 irreducible k-points): 5 s on 4 vCPUs (Intel Xeon).", "Together these used 89 vCPU-minutes."]}}